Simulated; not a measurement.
{"formula": "Ta4Nb2Sn3C3", "space_group": "C2/c", "property": "electric field gradients and quadrupole couplings", "method": {"name": "r²SCAN", "program": "dft", "known_error": "In our tests on 74 crystals, 83 quadrupole couplings of various elements lay typically 10% from the measured ones, and within 25% four times in five, though small ones can be far off."}, "notes": ["The gradients are for atoms at rest. Vzz is the tensor's principal value of largest size. A coupling is the size of eQVzz/h, for the isotope's tabulated quadrupole moment Q (Stone, IAEA, INDC(NDS)-0833, 2021). A site's number counts its element's sites in the structure's order.", "Spin–orbit coupling is left out, which can move the gradients at and beside Ta and Sn. In our tests it moved some heavy elements' by next to nothing, and Bi's in Bi₂Se₃ by over half.", "The remaining notes are on the crystal's structure and ground state.", "r²SCAN puts grey tin, the reference for Sn, about 0.1 eV per atom too far below white tin, the metal (against the real difference in Mehl et al., arXiv:2010.07168). So a metal's formation energy can be about 0.1 eV too high for each Sn atom, as our fit to measured intermetallics also finds, with a wide scatter. That changes its energy above the hull only where elemental Sn is a competing phase."], "caution": "Some of these results are doubtful; see the notes after them.", "values": {"sites": {"Ta1": {"Vzz_1e21_V_per_m2": 6.2, "asymmetry": 0.33, "isotope": "181Ta", "quadrupole_coupling_size_MHz": 475, "highest_NQR_line_MHz": 101}, "Ta2": {"Vzz_1e21_V_per_m2": 6.12, "asymmetry": 0.34, "isotope": "181Ta", "quadrupole_coupling_size_MHz": 469, "highest_NQR_line_MHz": 99.4}, "Nb": {"Vzz_1e21_V_per_m2": 1.78, "asymmetry": 0.56, "Vzz_axis": "at 53° to its shortest bond (to C)", "isotope": "93Nb", "quadrupole_coupling_size_MHz": 13.8, "highest_NQR_line_MHz": 2.24}, "Sn1": {"Vzz_1e21_V_per_m2": -23.7, "asymmetry": 0.05}, "Sn2": {"Vzz_1e21_V_per_m2": -23.4, "asymmetry": 0.05}, "C1": {"Vzz_1e21_V_per_m2": 0.42, "asymmetry": 0.03}, "C2": {"Vzz_1e21_V_per_m2": -0.19, "asymmetry": 0.52}}}, "structure": {"cell": {"a": 9.776, "b": 5.646, "c": 14.08, "beta": 103.37}, "sites": [["Ta", "8f", 0.1105, 0.088, 0.0819], ["Ta", "8f", 0.2251, 0.0809, 0.418], ["Nb", "8f", 0.0529, 0.4191, 0.9162], ["Sn", "4e", 0, 0.9181, 0.25], ["Sn", "8f", 0.1677, 0.4158, 0.2509], ["C", "4c", 0.25, 0.25, 0], ["C", "8f", 0.0856, 0.2436, 0.5]], "relaxed_in": "r²SCAN", "starting_structure": "a calculated one from the Open Quantum Materials Database"}, "ground_state": {"method": "r²SCAN", "program": "dft", "energy_above_hull_meV_per_atom": 90, "magnetic_order": "none"}, "notes_on_the_results": {"notes": ["At Nb, a coarser mesh of k-points changes the gradient by 6%.", "By Löwdin's projections, Nb's d orbitals hold 4.27 electrons, and dxy + dx²−y² − (dxz + dyz)/2 − dz² is −0.06, with z along the axis of Vzz. These counts move charge from anions to cations, so they compare only between sites with like neighbours, and to about 0.03 electron. A positive imbalance makes Vzz more positive, but uneven p orbitals, which aren't counted, often outweigh it.", "At Ta1, Ta2, Sn1, Sn2, C1 and C2, a coarser mesh of k-points may change the gradient by up to a quarter, or by 0.04 × 10²¹ V/m² where it is small."]}, "run_times": {"this_property": ["r²SCAN single point with electric field gradients, 2 runs (24 atoms): 25 s (243 k-points) and 32 s (484 k-points) on 16 vCPUs (Intel Xeon).", "r²SCAN single point (24 atoms, 243 k-points): 55 s on 16 vCPUs (Intel Xeon).", "Together these used 30 vCPU-minutes."]}}